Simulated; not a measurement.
{"material": "amorphous SiO₂/largely crystalline HfO₂ with an oxide layer of 50% Ca and 50% Pb", "family": "dipole layers between amorphous silica and largely crystalline hafnia", "design": {"dopant": "Ca", "codopant": "Pb", "share": 50}, "added_cations_1e14_per_cm2": {"Ca": 3.63, "Pb": 3.63}, "method": "Learned potentials made this structure. NEP89 quenched the two films, and PET-MAD relaxed them, and then, with every mass set to 25 u, melted the middle of the stack at 5000 K, held it at 3200 K for 4.5 ps, cooled it to 1400 K in 9 ps and then to 100 K, and relaxed it. r²SCAN at 500 eV (PAW, Γ point, dipole correction) then relaxed it for up to 12 steps, towards 0.12 eV/Å. Atoms tagged 0 stayed where the potentials put them, and those tagged 2 moved as one body. The undoped stacks' and crystalline oxides' values were calculated beforehand in the DFT code, with the same PAW files. A threshold shift is the vacuum step of a blank, which is the same stack with a layer of HfO₂, less this stack's.", "check_against_measurements": "This method missed its check: for six elements, differences between mean shifts were 0.32 V off, where 0.25 was allowed and predicting no change gives 0.44. That supports a large change's direction, and not its size. The other quantities are unchecked. No measured shift was compared for Ca. No measured shift was compared for Pb.", "limits": "There is no silicon channel, gate metal or fixed charge, and the layer was put at the interface by hand. The potentials have no explicit long-range electrostatics. PET-MAD's energies favour large dipoles more than r²SCAN's do, so it probably exaggerates differences between layers. The slab's free faces can set its gap. The melt's height is fixed by an assumed volume for each oxide, which the added thickness mostly repeats.", "note": "This is one small glass. Its step scatters from glass to glass by 0.6 to 1.2 V, depending on the layer, so only the mean of many is a prediction. A state's shares are as the DFT code divides it among the atoms, and another division would give other shares.", "zero_of_the_shifts": "The blank only adds HfO₂ to HfO₂, which should shift nothing, yet its vacuum step lies 0.26 ± 0.05 V from that of the stack with no layer, for an unknown cause. So the zero of these shifts is unsure by about that much, and those from the blank were mostly more negative than the measured ones.", "threshold_shift_of_all_cells_V": {"mean": -0.841, "standard_error": 0.073, "cells": 128, "mean_from_the_stack_with_no_layer": -0.576}, "r2SCAN": {"vacuum_step_hafnia_less_silica_eV": -1.64, "slab_gap_eV": 3.486, "highest_filled_state_shares": {"O": 0.94, "Si": 0.04, "Hf": 0.0, "Ca": 0.01, "Pb": 0.01}, "lowest_empty_state_shares": {"O": 0.39, "Si": 0.01, "Hf": 0.06, "Ca": 0.02, "Pb": 0.53}, "threshold_shift_V": -0.201, "largest_force_left_eV_per_angstrom": 0.097, "dopants": {"Ca": {"effective_coordination_number": 4.91, "oxygen_bond_angstrom": 2.3, "share_of_its_oxygens_on_Si": 0.4, "share_of_its_oxygens_on_Hf": 0.7}, "Pb": {"effective_coordination_number": 3.67, "oxygen_bond_angstrom": 2.406, "share_of_its_oxygens_on_Si": 0.5, "share_of_its_oxygens_on_Hf": 0.57}}, "Si_O_Si_bridges": 42, "oxygens_on_one_Si": 12, "O_O_bonds": 0}, "structure_from_the_learned_potentials": {"cell_angstrom": [10.5, 10.5, 29.0], "elements": "O Si O Si O O Si Si O Si O Si O O O O Si O O O O Si Si O O O Si O O O O O Si O O O O Si O O O O Si O O Si Si Si O O O Si O O Si O O O O O O Si Si O O O O O Si Si Si Si O Hf O O Hf O O O Hf Hf O O O Hf O Hf O Hf O O Hf O O O O Hf O O O O O Hf Hf O O Hf Hf O O Hf Hf O Hf O O Hf O O O O O O O O Hf O Hf O Hf O O O O O O Hf O O O Hf Hf Hf O Ca O Pb O Pb Pb O Ca Ca O O O Pb O Ca", "tags": "0011100001111100010101111001100101010111011010111111001101100000000000111122222221121211112122221211111121212222222221211112222111221212111121111111111111111111", "positions_angstrom": [[10.264, 2.8, 5.325], [2.263, 7.018, 6.869], [2.349, 5.796, 10.749], [7.973, 2.214, 10.771], [3.942, 7.77, 10.705], [3.798, 2.827, 8.114], [10.419, 5.594, 7.364], [8.931, 3.667, 5.833], [3.517, 6.931, 5.866], [6.378, 4.917, 11.107], [5.077, 1.677, 9.949], [3.6, 2.211, 9.596], [7.779, 5.072, 16.148], [5.601, 9.708, 10.728], [2.628, 7.058, 8.45], [5.298, 7.05, 7.69], [6.586, 6.3, 8.282], [8.319, 1.985, 12.348], [7.691, 7.498, 8.347], [8.981, 6.626, 10.575], [1.378, 5.684, 6.686], [8.314, 2.382, 13.936], [4.534, 8.938, 11.68], [9.257, 6.546, 14.405], [0.651, 10.438, 11.046], [4.754, 1.205, 6.173], [3.985, 2.627, 6.51], [7.435, 0.88, 10.044], [1.958, 1.562, 12.624], [5.816, 10.239, 8.143], [1.142, 0.468, 5.955], [5.324, 8.449, 12.981], [9.658, 3.0, 8.395], [3.234, 9.886, 12.028], [2.437, 2.69, 5.961], [4.807, 4.727, 11.522], [10.167, 6.987, 8.141], [6.768, 6.304, 16.642], [2.919, 3.365, 10.497], [7.001, 3.484, 10.676], [7.506, 3.908, 5.047], [1.31, 8.145, 10.346], [5.957, 0.341, 9.661], [3.308, 9.922, 7.265], [10.484, 4.798, 15.985], [5.055, 7.336, 6.103], [0.48, 9.425, 9.787], [9.055, 7.471, 9.246], [6.312, 5.81, 9.78], [9.317, 2.536, 9.902], [9.427, 9.028, 9.617], [3.216, 4.641, 11.456], [1.452, 8.335, 6.361], [1.031, 9.946, 8.361], [2.582, 7.224, 10.04], [2.662, 0.96, 9.98], [5.306, 8.948, 5.879], [2.675, 4.411, 12.955], [6.964, 5.471, 12.479], [5.923, 6.235, 5.237], [10.247, 4.506, 8.547], [1.723, 9.815, 6.94], [6.281, 4.722, 5.808], [6.855, 5.044, 7.298], [4.933, 3.802, 5.88], [8.547, 2.899, 7.216], [9.44, 5.187, 6.143], [0.447, 2.175, 7.81], [0.943, 2.064, 6.24], [4.836, 10.209, 6.837], [2.147, 0.468, 11.472], [9.128, 5.14, 15.127], [2.3, 2.575, 17.897], [9.261, 0.803, 16.525], [0.58, 6.408, 23.889], [0.575, 8.849, 23.951], [9.33, 2.462, 23.528], [2.326, 6.457, 21.931], [4.076, 6.406, 23.888], [2.327, 1.209, 21.947], [2.326, 7.703, 23.52], [7.638, 3.956, 18.591], [6.144, 2.661, 17.986], [9.327, 9.182, 22.138], [9.076, 2.362, 17.837], [5.829, 2.461, 23.528], [4.493, 0.065, 15.814], [5.823, 1.494, 19.854], [6.888, 2.201, 14.698], [2.474, 6.457, 19.768], [5.824, 6.461, 21.93], [4.125, 2.576, 19.859], [0.579, 5.044, 22.413], [2.327, 3.927, 22.131], [7.578, 8.85, 23.953], [0.578, 3.606, 23.947], [0.419, 10.222, 16.578], [9.327, 7.705, 23.521], [7.444, 0.023, 20.23], [2.289, 8.123, 18.559], [4.087, 7.83, 20.293], [9.214, 5.117, 18.433], [4.114, 0.103, 20.367], [7.271, 9.268, 18.302], [4.077, 10.296, 22.429], [0.536, 10.396, 20.231], [9.33, 6.457, 21.934], [9.288, 6.511, 19.793], [7.579, 10.297, 22.431], [5.829, 3.932, 22.134], [7.579, 1.164, 23.906], [2.328, 2.459, 23.529], [0.577, 10.296, 22.43], [9.331, 3.927, 22.129], [7.581, 5.044, 22.41], [0.581, 1.162, 23.905], [4.076, 8.848, 23.949], [9.303, 1.317, 19.851], [4.079, 1.162, 23.904], [2.258, 5.506, 17.974], [5.485, 8.112, 18.244], [5.642, 0.148, 18.286], [4.157, 5.329, 20.106], [5.829, 9.186, 22.141], [7.581, 3.606, 23.944], [5.828, 1.213, 21.947], [5.827, 7.704, 23.52], [0.642, 5.609, 20.286], [5.799, 1.459, 16.304], [7.504, 7.736, 16.817], [4.077, 5.043, 22.412], [2.326, 9.182, 22.138], [7.457, 5.267, 20.277], [9.328, 1.208, 21.948], [9.174, 10.258, 18.424], [7.576, 6.409, 23.884], [2.475, 0.088, 18.324], [2.359, 1.601, 19.709], [7.621, 7.789, 19.702], [10.258, 7.667, 18.474], [4.077, 3.605, 23.945], [5.791, 6.705, 19.828], [0.682, 9.456, 18.426], [3.982, 9.286, 18.893], [9.448, 1.501, 14.681], [0.549, 3.906, 18.128], [4.419, 2.875, 15.92], [2.556, 1.406, 15.849], [8.843, 3.918, 14.064], [0.742, 3.315, 12.392], [5.213, 4.529, 14.166], [7.447, 10.474, 16.422], [4.072, 3.981, 17.996], [8.293, 7.183, 12.504], [5.54, 6.424, 15.597], [7.657, 2.598, 20.078], [6.216, 5.536, 18.045], [1.099, 6.691, 16.397], [0.479, 2.443, 19.891], [5.561, 8.68, 15.114]]}, "structure_after_r2SCAN": {"cell_angstrom": [10.5, 10.5, 29.0], "elements": "O Si O Si O O Si Si O Si O Si O O O O Si O O O O Si Si O O O Si O O O O O Si O O O O Si O O O O Si O O Si Si Si O O O Si O O Si O O O O O O Si Si O O O O O Si Si Si Si O Hf O O Hf O O O Hf Hf O O O Hf O Hf O Hf O O Hf O O O O Hf O O O O O Hf Hf O O Hf Hf O O Hf Hf O Hf O O Hf O O O O O O O O Hf O Hf O Hf O O O O O O Hf O O O Hf Hf Hf O Ca O Pb O Pb Pb O Ca Ca O O O Pb O Ca", "tags": "0011100001111100010101111001100101010111011010111111001101100000000000111122222221121211112122221211111121212222222221211112222111221212111121111111111111111111", "positions_angstrom": [[10.264, 2.8, 5.325], [2.263, 7.018, 6.869], [2.377, 5.772, 10.699], [7.981, 2.167, 10.646], [4.029, 7.722, 10.63], [3.798, 2.827, 8.114], [10.419, 5.594, 7.364], [8.931, 3.667, 5.833], [3.517, 6.931, 5.866], [6.302, 4.811, 11.004], [5.099, 1.731, 9.954], [3.585, 2.161, 9.577], [7.561, 4.834, 15.856], [5.633, 9.764, 10.716], [2.628, 7.058, 8.45], [5.298, 7.05, 7.69], [6.586, 6.3, 8.282], [8.16, 1.773, 12.198], [7.691, 7.498, 8.347], [8.896, 6.637, 10.583], [1.378, 5.684, 6.686], [8.2, 2.222, 13.754], [4.639, 8.861, 11.616], [9.04, 6.418, 14.229], [0.735, 10.44, 11.052], [4.754, 1.205, 6.173], [3.985, 2.627, 6.51], [7.459, 0.89, 9.833], [2.134, 1.443, 12.645], [5.816, 10.239, 8.143], [1.142, 0.468, 5.955], [5.54, 8.296, 12.814], [9.658, 3.0, 8.395], [3.316, 9.733, 12.066], [2.437, 2.69, 5.961], [4.737, 4.412, 11.255], [10.167, 6.987, 8.141], [6.552, 6.058, 16.357], [2.692, 3.247, 10.415], [7.098, 3.492, 10.529], [7.506, 3.908, 5.047], [1.383, 8.159, 10.365], [5.952, 0.379, 9.624], [3.308, 9.922, 7.265], [10.289, 4.608, 15.69], [5.055, 7.336, 6.103], [0.518, 9.415, 9.797], [9.053, 7.468, 9.255], [6.255, 5.822, 9.769], [9.39, 2.492, 9.902], [9.47, 9.011, 9.64], [3.145, 4.525, 11.327], [1.452, 8.335, 6.361], [1.031, 9.946, 8.361], [2.626, 7.211, 10.026], [2.81, 0.803, 9.989], [5.306, 8.948, 5.879], [2.656, 4.32, 12.848], [6.734, 5.359, 12.43], [5.923, 6.235, 5.237], [10.247, 4.506, 8.547], [1.723, 9.815, 6.94], [6.281, 4.722, 5.808], [6.855, 5.044, 7.298], [4.933, 3.802, 5.88], [8.547, 2.899, 7.216], [9.44, 5.187, 6.143], [0.447, 2.175, 7.81], [0.943, 2.064, 6.24], [4.836, 10.209, 6.837], [2.271, 0.343, 11.484], [8.921, 4.974, 14.863], [2.072, 2.362, 17.616], [9.024, 0.557, 16.222], [0.347, 6.19, 23.569], [0.342, 8.632, 23.631], [9.096, 2.244, 23.208], [2.093, 6.239, 21.61], [3.842, 6.189, 23.568], [2.094, 0.991, 21.626], [2.093, 7.485, 23.2], [7.415, 3.72, 18.292], [5.908, 2.448, 17.701], [9.093, 8.964, 21.817], [8.831, 2.124, 17.533], [5.596, 2.244, 23.208], [4.292, -0.214, 15.569], [5.59, 1.281, 19.552], [6.813, 1.985, 14.569], [2.246, 6.23, 19.438], [5.59, 6.243, 21.61], [3.894, 2.345, 19.56], [0.346, 4.826, 22.092], [2.094, 3.709, 21.811], [7.345, 8.632, 23.632], [0.344, 3.388, 23.627], [0.15, 9.944, 16.258], [9.094, 7.487, 23.201], [7.207, -0.215, 19.918], [2.047, 7.905, 18.257], [3.859, 7.607, 19.956], [8.984, 4.884, 18.111], [3.879, -0.132, 20.041], [7.068, 9.046, 18.041], [3.844, 10.078, 22.108], [0.321, 10.185, 19.915], [9.097, 6.239, 21.614], [9.06, 6.268, 19.472], [7.345, 10.08, 22.111], [5.596, 3.714, 21.813], [7.345, 0.946, 23.585], [2.094, 2.241, 23.209], [0.344, 10.078, 22.109], [9.098, 3.71, 21.809], [7.347, 4.826, 22.09], [0.347, 0.944, 23.585], [3.842, 8.63, 23.629], [9.083, 1.114, 19.539], [3.845, 0.944, 23.584], [2.047, 5.298, 17.65], [5.276, 7.908, 17.935], [5.438, -0.06, 17.981], [3.925, 5.104, 19.788], [5.595, 8.968, 21.821], [7.348, 3.388, 23.623], [5.595, 0.995, 21.626], [5.593, 7.486, 23.2], [0.413, 5.381, 19.961], [5.583, 1.208, 16.054], [7.299, 7.479, 16.544], [3.844, 4.825, 22.092], [2.093, 8.964, 21.818], [7.229, 5.036, 19.964], [9.095, 0.99, 21.628], [8.954, 10.05, 18.133], [7.342, 6.191, 23.563], [2.238, -0.135, 17.984], [2.122, 1.374, 19.384], [7.391, 7.552, 19.404], [10.015, 7.454, 18.182], [3.843, 3.387, 23.625], [5.56, 6.482, 19.514], [0.451, 9.234, 18.111], [3.748, 9.064, 18.558], [9.383, 1.362, 14.45], [0.337, 3.698, 17.801], [4.2, 2.581, 15.639], [2.358, 1.11, 15.526], [8.677, 3.766, 13.785], [0.754, 3.086, 12.354], [5.053, 4.275, 13.96], [7.23, 10.178, 16.108], [3.834, 3.75, 17.696], [7.93, 7.182, 12.426], [5.314, 6.201, 15.331], [7.429, 2.371, 19.792], [5.991, 5.303, 17.749], [0.863, 6.524, 16.061], [0.242, 2.232, 19.583], [5.504, 8.477, 14.988]]}, "run_times": ["melt and quench of 2 cells with the learned potential PET-MAD, 64 runs (160 atoms): 2,418 to 5,605 s each on 4 vCPUs (AMD EPYC, Intel Xeon).", "r²SCAN relaxation, 128 runs (160 atoms): 101 to 1,026 s each on 16 vCPUs (AMD EPYC, Intel Xeon).", "HSE06 single point, 4 runs (160 atoms): 413 to 654 s each on 16 vCPUs (AMD EPYC)."]}